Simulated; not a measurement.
{"series": "Capture at the (0/-1) level of W_Hf in Hf₀.₅Zr₀.₅O₂ in hafnia's polar orthorhombic form, with Hf and Zr in alternate (001) planes, alone and with a neighbouring defect", "what_changes": "the neighbour", "about": "These values are gathered from the members' own records, and the series may have further members that aren't given here. A pair of members is compared in the methods that have both. The methods disagree on it if two put it in opposite orders, each by more than any stated margin, and it's otherwise too close to tell if one is within that margin. Signs are counted likewise. A percentage is null where the mean size is within the margin. Agreement between methods doesn't show that they're right.", "quantities": [{"quantity": "the level above the valence band, in eV", "methods_and_checks": ["DFT, in supercells of 120 to 224 sites, with the screened hybrid HSE06, r²SCAN with 1/ε∞ of exact exchange (DD-r²SCAN), the middle-range hybrid HISS and plain r²SCAN. Each has its own band edges and its own curves, along the line between the two charges' minima. A small v is a vacancy. HSE06's levels passed their lab check, missing 55 measured ones, mostly in Si, Ge and GaN, by 0.13 eV on average (10% of the gap), while HISS's and r²SCAN's failed it. HSE06's differences within a host missed by 0.14 eV, nearly their own mean size, its only three in oxides were about 0.4 eV too shallow, and no gate oxide or silicon nitride was checked."], "members": [{"member": "W_Hf", "HSE06": 4.74, "DD-r²SCAN": 5.07, "HISS": 5.36, "r²SCAN": 4.01}, {"member": "W_Hf–O_i", "HSE06": 3.45, "DD-r²SCAN": 3.72, "HISS": 3.83, "r²SCAN": 2.81}, {"member": "F_O–W_Hf", "note": "It lies on site 2 of O's 4 kinds (2 Hf and 1 Zr at a mean 2.11 Å in the crystal).", "HSE06": 4.76, "DD-r²SCAN": 5.22, "HISS": 5.6, "r²SCAN": 3.88}, {"member": "Mg_Hf–W_Hf", "note": "Its own record has further notes.", "HSE06": 3.49, "DD-r²SCAN": 3.77, "HISS": 3.86, "r²SCAN": 2.86}, {"member": "Al_Hf–W_Hf", "HSE06": 3.86, "DD-r²SCAN": 4.12, "HISS": 4.32, "r²SCAN": 3.17}, {"member": "Si_Hf–W_Hf", "note": "Its own record has further notes.", "HSE06": 4.38, "DD-r²SCAN": 4.7, "HISS": 4.99, "r²SCAN": 3.63}, {"member": "Sc_Hf–W_Hf", "HSE06": 3.65, "DD-r²SCAN": 3.89, "HISS": 4.09, "r²SCAN": 2.96}, {"member": "Ga_Hf–W_Hf", "HSE06": 3.82, "DD-r²SCAN": 4.08, "HISS": 4.28, "r²SCAN": 3.12}, {"member": "Sr_Hf–W_Hf", "HSE06": 3.44, "DD-r²SCAN": 3.71, "HISS": 3.81, "r²SCAN": 2.81}, {"member": "W_Hf–Y_Zr", "HSE06": 3.71, "DD-r²SCAN": 3.96, "HISS": 4.15, "r²SCAN": 3.02}, {"member": "La_Hf–W_Hf", "note": "Its own record has further notes.", "HSE06": 3.75, "DD-r²SCAN": 4.0, "HISS": 4.19, "r²SCAN": 3.06}, {"member": "La_Zr–W_Hf", "HSE06": 3.76, "DD-r²SCAN": 4.01, "HISS": 4.2, "r²SCAN": 3.07}], "agreement": {"margin": 0.03, "all methods": {"on_each_member's_sign": {"agree": 12, "disagree": 0}, "on_each_pair's_order": {"agree": 62, "disagree": 1, "too_close_to_tell": 3}}, "DD-r²SCAN against HSE06": {"on_each_member's_sign": {"agree": 12, "disagree": 0}, "on_each_pair's_order": {"agree": 63, "disagree": 0, "too_close_to_tell": 3}, "mean_difference": 0.287, "mean_absolute_difference_as_percent_of_the_mean_size": 7.3, "mean_absolute_difference_in_changes_between_members_as_percent_of_their_mean_size": 11.3}, "HISS against HSE06": {"on_each_member's_sign": {"agree": 12, "disagree": 0}, "on_each_pair's_order": {"agree": 62, "disagree": 0, "too_close_to_tell": 4}, "mean_difference": 0.489, "mean_absolute_difference_as_percent_of_the_mean_size": 12.5, "mean_absolute_difference_in_changes_between_members_as_percent_of_their_mean_size": 27.2}, "r²SCAN against HSE06": {"on_each_member's_sign": {"agree": 12, "disagree": 0}, "on_each_pair's_order": {"agree": 63, "disagree": 0, "too_close_to_tell": 3}, "mean_difference": -0.701, "mean_absolute_difference_as_percent_of_the_mean_size": 18.0, "mean_absolute_difference_in_changes_between_members_as_percent_of_their_mean_size": 13.4}}}, {"quantity": "the mean of the two charges' relaxation energies, in eV", "methods_and_checks": ["DFT, in supercells of 120 to 224 sites, with the screened hybrid HSE06, r²SCAN with 1/ε∞ of exact exchange (DD-r²SCAN), the middle-range hybrid HISS and plain r²SCAN. Each has its own band edges and its own curves, along the line between the two charges' minima. A small v is a vacancy. These missed their lab check: 20 in HSE06, mostly in GaN, were too large by 0.17 eV on average (53% of their mean), as an offset and not a factor, though changes within a host were good to 28%."], "members": [{"member": "W_Hf", "note": "HSE06's, DD-r²SCAN's, HISS's and r²SCAN's rest on an extended curve.", "HSE06": 1.33, "DD-r²SCAN": 1.39}, {"member": "W_Hf–O_i", "HSE06": 1.01, "DD-r²SCAN": 1.04, "HISS": 1.1, "r²SCAN": 0.9}, {"member": "F_O–W_Hf", "note": "It lies on site 2 of O's 4 kinds (2 Hf and 1 Zr at a mean 2.11 Å in the crystal). HSE06's, DD-r²SCAN's, HISS's and r²SCAN's rest on an extended curve.", "HSE06": 1.14, "DD-r²SCAN": 1.19, "HISS": 1.24, "r²SCAN": 1.02}, {"member": "Mg_Hf–W_Hf", "note": "Its own record has further notes.", "HSE06": 0.98, "DD-r²SCAN": 1.01, "HISS": 1.07, "r²SCAN": 0.88}, {"member": "Al_Hf–W_Hf", "HSE06": 0.95, "DD-r²SCAN": 0.99, "HISS": 1.04, "r²SCAN": 0.85}, {"member": "Si_Hf–W_Hf", "note": "Its own record has further notes.", "HSE06": 1.08, "DD-r²SCAN": 1.13, "HISS": 1.17, "r²SCAN": 0.97}, {"member": "Sc_Hf–W_Hf", "HSE06": 0.93, "DD-r²SCAN": 0.97, "HISS": 1.02, "r²SCAN": 0.84}, {"member": "Ga_Hf–W_Hf", "HSE06": 0.94, "DD-r²SCAN": 0.98, "HISS": 1.03, "r²SCAN": 0.85}, {"member": "Sr_Hf–W_Hf", "HSE06": 0.97, "DD-r²SCAN": 1.0, "HISS": 1.06, "r²SCAN": 0.87}, {"member": "W_Hf–Y_Zr", "HSE06": 0.96, "DD-r²SCAN": 1.0, "HISS": 1.05, "r²SCAN": 0.87}, {"member": "La_Hf–W_Hf", "note": "Its own record has further notes.", "HSE06": 0.97, "DD-r²SCAN": 1.01, "HISS": 1.06, "r²SCAN": 0.88}, {"member": "La_Zr–W_Hf", "HSE06": 0.97, "DD-r²SCAN": 1.01, "HISS": 1.06, "r²SCAN": 0.88}]}, {"quantity": "the classical barrier to capturing an electron, in eV, where the level is in the gap and the curves give one under 2.5", "methods_and_checks": ["DFT, in supercells of 120 to 224 sites, with the screened hybrid HSE06, r²SCAN with 1/ε∞ of exact exchange (DD-r²SCAN), the middle-range hybrid HISS and plain r²SCAN. Each has its own band edges and its own curves, along the line between the two charges' minima. A small v is a vacancy. These missed their lab check: half of 16 in HSE06 were 0.12 to 2.3 eV where the measured activation energy is under 0.09, so a high one doesn't show that the real capture is slow."], "members": [{"member": "W_Hf", "note": "HSE06's, DD-r²SCAN's, HISS's and r²SCAN's rest on an extended curve.", "HSE06": 0.04, "DD-r²SCAN": 0.0, "HISS": 0.02}, {"member": "W_Hf–O_i"}, {"member": "F_O–W_Hf", "note": "It lies on site 2 of O's 4 kinds (2 Hf and 1 Zr at a mean 2.11 Å in the crystal). HSE06's, DD-r²SCAN's, HISS's and r²SCAN's rest on an extended curve.", "HSE06": 0.01, "DD-r²SCAN": 0.0, "HISS": 0.02, "r²SCAN": 0.04}, {"member": "Mg_Hf–W_Hf", "note": "Its own record has further notes. HSE06's, DD-r²SCAN's and HISS's rest on an extended curve."}, {"member": "Al_Hf–W_Hf", "HSE06": 0.19, "HISS": 0.33, "r²SCAN": 0.07}, {"member": "Si_Hf–W_Hf", "note": "Its own record has further notes. HSE06's and DD-r²SCAN's rest on an extended curve.", "HSE06": 0.01, "DD-r²SCAN": 0.06, "HISS": 0.03, "r²SCAN": 0.0}, {"member": "Sc_Hf–W_Hf"}, {"member": "Ga_Hf–W_Hf", "r²SCAN": 0.09}, {"member": "Sr_Hf–W_Hf", "note": "HSE06's, DD-r²SCAN's and HISS's rest on an extended curve."}, {"member": "W_Hf–Y_Zr"}, {"member": "La_Hf–W_Hf", "note": "Its own record has further notes.", "r²SCAN": 0.09}, {"member": "La_Zr–W_Hf", "r²SCAN": 0.09}]}, {"quantity": "the classical barrier to capturing a hole, in eV, where the level is in the gap and the curves give one under 2.5", "methods_and_checks": ["DFT, in supercells of 120 to 224 sites, with the screened hybrid HSE06, r²SCAN with 1/ε∞ of exact exchange (DD-r²SCAN), the middle-range hybrid HISS and plain r²SCAN. Each has its own band edges and its own curves, along the line between the two charges' minima. A small v is a vacancy. These missed their lab check: half of 16 in HSE06 were 0.12 to 2.3 eV where the measured activation energy is under 0.09, so a high one doesn't show that the real capture is slow."], "members": [{"member": "W_Hf", "note": "HSE06's is over 2.5."}, {"member": "W_Hf–O_i"}, {"member": "F_O–W_Hf", "note": "It lies on site 2 of O's 4 kinds (2 Hf and 1 Zr at a mean 2.11 Å in the crystal). HSE06's is over 2.5."}, {"member": "Mg_Hf–W_Hf", "note": "Its own record has further notes."}, {"member": "Al_Hf–W_Hf", "note": "HSE06's and r²SCAN's rest on an extended curve."}, {"member": "Si_Hf–W_Hf", "note": "Its own record has further notes. HSE06's is over 2.5. r²SCAN's rests on an extended curve."}, {"member": "Sc_Hf–W_Hf", "note": "HSE06's and r²SCAN's rest on an extended curve."}, {"member": "Ga_Hf–W_Hf", "note": "HSE06's and r²SCAN's rest on an extended curve."}, {"member": "Sr_Hf–W_Hf"}, {"member": "W_Hf–Y_Zr", "note": "HSE06's, DD-r²SCAN's and r²SCAN's rest on an extended curve."}, {"member": "La_Hf–W_Hf", "note": "Its own record has further notes. HSE06's and r²SCAN's rest on an extended curve."}, {"member": "La_Zr–W_Hf", "note": "HSE06's, DD-r²SCAN's and r²SCAN's rest on an extended curve."}]}]}